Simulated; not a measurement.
{"step": "AlClI2* → AlI2* + Cl*", "face": "Ni₂Al₃(10-11)", "about": "Part of a network of reactions for the thermal atomic layer deposition of Ni2Al3 on itself. The slab was cut from the crystal at rev-vdW-DF2's lattice (a = 4.023, c = 4.895 Å), and is 8.5 Å thick, with its lowest 56% of atoms held and Al outermost. In rev-vdW-DF2 it had the lowest surface energy of 27 endings of 9 low-index faces that aren't polar, each in its smallest cell, at chemical potentials midway between those of the film's equilibria with its two neighbouring solids. In rev-vdW-DF2's tests of this slab with Cl, CO and an adatom, a finer k-mesh than the energies' moved an energy of adsorption by up to 0.01 eV (0.9%), a wider cell (where the site was the same) by 0.01 eV (0.9%), and more held layers by 0.04 eV (2.9%), where the percentages are of those energies' mean size.", "method": "Plane-wave PAW DFT in our DFT code. rev-vdW-DF2 made the structures and vibrations, from starts that learned potentials proposed, and r²SCAN+rVV10, optB88-vdW and RPBE are single points on those structures. optB88-vdW is close kin to rev-vdW-DF2, so their agreement shows little, and RPBE has no dispersion, so it binds large fragments too weakly. A star marks what is adsorbed. Each fragment is alone in its cell on a clean face, where a film that grows is crowded and rough. Energies are electronic, with no zero-point energy unless they say so. The slab is Al60Ni30, with its lowest 50 atoms held, in a cell of 1.21 nm² by 25 Å, with a dipole correction. Its k-mesh is 2×2 shifted for structures and 3×3 for energies, which are extrapolated from a Gaussian smearing of 0.2 eV. Each energy had a search for lower electronic states. rev-vdW-DF2's also tested for a magnet, and the other methods have spin only where it found one. Wavenumbers are with the slab held still, so by the reduced mass the stretch of a bond to one of its atoms is too low, by up to about half where that atom is much the lighter. Reactants and products are each at their lowest found, and apart, from runs that aren't among those timed here. Free molecules and solids were relaxed in rev-vdW-DF2 too, in cells and meshes of their own, and each method has one cutoff for them and the slab. Atoms count as bonded within 1.22 times the sum of their covalent radii plus 0.1 Å, and hollows of different stacking aren't told apart.", "search": "The learned potential PET-MAD began 18 scans and 40 guesses with the bonds half made, and refined the lowest, which it also tried at 24 other places. Another learned potential climbed from 32 copies of the lowest tops. DFT tried 4 of the lowest paths, and a lower one may exist. Moves between sites and conformers are taken to be faster than the step. One calculator jumped between all these structures, which is the likely cause of any warning on its trajectory's energy.", "known_errors": ["Against 15 barriers of small molecules on Ru, Rh, Ir and NiAl, derived from measurements (three are those of functionals that match molecular beams, one of them RPBE), the mean absolute error was 0.41 eV (46% of the mean size) in rev-vdW-DF2, 0.50 (55%) in r²SCAN+rVV10, 0.35 (39%) in optB88-vdW and 0.16 (18%) in RPBE. On average rev-vdW-DF2 put the 7 from the gas 0.56 eV (77%) too low, the 5 splittings on the surface 0.29 eV (31%) too low and the 3 recombinations 0.28 eV (22%) too high. In rev-vdW-DF2, 29 differences between them of over 0.2 eV (0.87 on average) were 58% off, and 86% had the right sign. So rev-vdW-DF2 missed our pass mark (0.2 eV and 25%, with differences under 50% off and 85% right in sign). RPBE met it. Trends between faces are barely tested. No measured case had a halogen, a precursor or a large ligand, or was on Mo or a silicide.", "In all 26 whole reactions that were checked against tabulated enthalpies (of metal halides, carbonyls and RuO₄), all four methods put the way from the gaseous precursor to the film too far uphill, by a mean 1.6 to 1.9 eV a molecule (47% to 57% of the mean size). Their spread doesn't show this error, and how it's shared among the steps is unknown.", "A random 162 steps were searched again on PET-MAD alone, about three times as hard and from another seed. In rev-vdW-DF2 its top was over 0.1 eV lower (about 14% of a typical barrier) in 24, and that much higher in 11. Only 10 of the lower ones were converged saddles that lead to the products, and those were at most 0.5 eV lower.", "As a test of the program alone, VASP made r²SCAN+rVV10 single points on the same structures for 1099 steps of smaller fragments without spin. Its barriers differed from our DFT code's by a mean 0.004 eV (0.6% of their mean size), and by at most 0.03."], "outcome": "The top is a saddle that was converged on DFT's forces, with a negative curvature along its mode. DFT relaxations from its two sides gave the structures before and after it. Those could stop at 0.05 eV/Å, so either may be a shelf and no true minimum.", "top_above_the_reactants_eV": {"rev-vdW-DF2": 0.43, "r²SCAN+rVV10": 0.5, "optB88-vdW": 0.42, "RPBE": 0.39, "range": "0.11 eV, 25% of their mean size (0.08 eV without RPBE)"}, "top_above_the_free_molecule_eV": {"rev-vdW-DF2": -2.43, "r²SCAN+rVV10": -2.44, "optB88-vdW": -2.52, "RPBE": -1.57, "range": "0.95 eV, 42% of their mean size (0.09 eV without RPBE)", "signs": "agree"}, "reaction_energy_eV": {"rev-vdW-DF2": 0.08, "r²SCAN+rVV10": 0.16, "optB88-vdW": 0.08, "RPBE": -0.06, "range": "0.22 eV, of values near zero (0.08 eV without RPBE)", "signs": "differ, but only by RPBE's"}, "rates": {"about": "By transition-state theory, at kT/h over the highest in free energy of the top and the two sides, with no tunnelling, diffusion or count of equivalent paths. Where two fragments meet, a constant is per site, and is to be multiplied by both coverages. The adsorbate's atoms vibrate harmonically on a rigid slab, with imaginary modes and those under 50 cm⁻¹ raised to that, which understates the entropy of what is loosely bound.", "°C": [200, 300, 400], "forward": {"rev-vdW-DF2_zero_point_change_to_the_top_eV": -0.01, "rev-vdW-DF2_prefactor_over_the_top_at_300_°C_per_s": "4.5e+12", "log10_rate_constant_per_s": {"rev-vdW-DF2": [8.3, 9.0, 9.6], "r²SCAN+rVV10": [7.5, 8.4, 9.0], "optB88-vdW": [8.3, 9.1, 9.7], "RPBE": [8.6, 9.3, 9.8], "range": [1.1, 0.9, 0.8], "range_without_RPBE": [0.8, 0.7, 0.7]}}, "backward": {"rev-vdW-DF2_zero_point_change_to_the_top_eV": -0.01, "rev-vdW-DF2_prefactor_over_the_top_at_300_°C_per_s": "4.5e+12", "log10_rate_constant_per_s": {"rev-vdW-DF2": [9.0, 9.7, 10.1], "r²SCAN+rVV10": [9.0, 9.7, 10.1], "optB88-vdW": [9.1, 9.7, 10.2], "RPBE": [7.9, 8.8, 9.4], "range": [1.2, 0.9, 0.8], "range_without_RPBE": [0.1, 0.0, 0.1]}}, "from_the_gas": {"about": "Of an ideal gas that is trapped at every collision, and then either leaves or takes this step, on 15 sites a nm².", "collisions_per_site_and_s_at_10_Pa": [4500.0, 4100.0, 3800.0], "log10_chance_per_collision": {"rev-vdW-DF2": [0.0, 0.0, 0.0], "r²SCAN+rVV10": [0.0, 0.0, 0.0], "optB88-vdW": [0.0, 0.0, 0.0], "RPBE": [0.0, 0.0, 0.0], "range": [0.0, 0.0, 0.0], "range_without_RPBE": [0.0, 0.0, 0.0]}}}, "in_rev-vdW-DF2": {"apart": {"AlClI2*": "Al to 1 Al; I to 1 Al (×2)", "AlI2*": "Al to 2 Al; I to 1 Al", "Cl*": "Cl to 2 Al"}, "along_the_path": {"before": {"eV_against_the_top_on_the_structures_mesh": -0.33, "parting_Al1–Cl2_Å": 2.35, "bonded": "Al to 1 Al; Cl to 1 Al; I to 1 Al"}, "top": {"eV_against_the_top_on_the_structures_mesh": 0.0, "parting_Al1–Cl2_Å": 3.35, "bonded": "Al to 2 Al; Cl to 1 Al; I to 1 Al"}, "after": {"eV_against_the_top_on_the_structures_mesh": -0.08, "parting_Al1–Cl2_Å": 4.1, "bonded": "Al to 2 Al; Cl to 1 Al; I to 1 Al"}}, "at_the_top": {"bonds_to_the_slab_Å": {"Al1–Al(s)": [2.49, 3.1], "Cl2–Al(s)": [2.22], "I4–Al(s)": [2.81]}, "own_bonds_Å": {"Al1–I3": 2.51, "Al1–I4": 2.72}, "bader_charge_e": -1.5, "bader_charges_e": {"Al1": 0.78, "Cl2": -0.84, "I3": -0.7, "I4": -0.73}, "work_function_eV": {"clean": 3.87, "with_it": 4.63}, "largest_move_of_a_slab_atom_Å": 0.4, "wavenumbers_cm-1": "79i 17 20 30 50 63 75 79 94 236 267 389", "structure_Å": "Al1 0.00 0.00 2.38; Cl2 -3.32 -0.47 2.42; I3 0.43 1.49 4.36; I4 0.32 -2.65 2.90; Al(s) 2.01 0.54 0.07; Al(s) -0.65 0.06 -0.03; Al(s) -3.48 -0.83 0.24; Al(s) -0.11 -2.93 0.14"}}, "notes": ["No barrier was sought between the gas and its adsorbed state."], "run_times": ["a search for a fragment's poses with the learned potential PET-MAD (94 atoms): 722 s on 16 vCPUs (Intel Xeon).", "a search for a step's saddles with the learned potential PET-MAD (94 atoms): 1,191 s on 16 vCPUs (AMD EPYC).", "rev-vdW-DF2 search for a saddle and its ends in our DFT code, with the learned potential PET-MAD choosing the steps, 2 runs (94 atoms): 451 to 607 s each on 16 vCPUs (AMD EPYC, Intel Xeon).", "rev-vdW-DF2 relaxation of a slab in our DFT code (90 atoms): 31 s on 16 vCPUs (AMD EPYC).", "rev-vdW-DF2 single point on a slab in our DFT code, with a search for lower electronic states, 3 runs (90 to 94 atoms): 43 to 650 s each on 16 vCPUs (AMD EPYC, Intel Xeon).", "r²SCAN+rVV10 single point on a slab in our DFT code, with a search for lower electronic states, 2 runs (90 to 94 atoms): 135 to 276 s each on 16 vCPUs (AMD EPYC, Intel Xeon).", "optB88-vdW single point on a slab in our DFT code, with a search for lower electronic states, 2 runs (90 to 94 atoms): 32 to 69 s each on 16 vCPUs (AMD EPYC).", "RPBE single point on a slab in our DFT code, with a search for lower electronic states, 2 runs (90 to 94 atoms): 42 to 66 s each on 16 vCPUs (AMD EPYC, Intel Xeon).", "searches for saddles and their ends with a learned potential, and not DFT (94 atoms): 18 s on one shared H100.", "rev-vdW-DF2 force constants of an adsorbate by finite differences in our DFT code (94 atoms): 611 s on 16 vCPUs (AMD EPYC)."]}